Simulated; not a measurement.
{"formula": "Li3Pm2TmSe6", "space_group": "C2/m", "property": "refractive index and optical absorption", "method": {"name": "r²SCAN by independent particles, moved to HSE06's gap, without excitons, local fields, phonons or spin–orbit coupling", "program": "our DFT code", "known_error": "We have no test with 4f electrons held in the core, and in our tests on 54 other crystals with direct gaps over 1.2 eV, it missed the refractive index measured below the gap by 3% on average."}, "notes": ["The 4f electrons of Pm and Tm are held in the core, so every transition from or to them is missing, and the real crystal can absorb light below these onsets.", "The onsets share the error of HSE06's gap. In our tests on six semiconductors with 4f electrons in the core, HSE06's gap was narrower than the measured one, mostly an edge of absorption, by 0.35 eV on average and by up to 0.6.", "Coordinates of k are in the reciprocal axes of the conventional cell.", "The remaining notes are on the crystal's structure and ground state.", "Pm and Tm are calculated as trivalent, with their 4f electrons held in the core, so those moments and levels are left out. Their PAW files are pslibrary's, regenerated with an added f projector that was set by agreement with VASP.", "Tm's empty 4f level may really lie below the conduction band, and narrow the gap.", "The gap in r²SCAN is typically 20 to 30% too narrow, by our tests."], "caution": "Some of these results are doubtful; see the notes after them.", "values": {"refractive_index_at_long_wavelengths": 2.48, "electronic_permittivity": 6.16, "refractive_index_at_589_nm": 2.67, "refractive_index_at_589_nm_by_polarisation": {"perpendicular to the ab plane": 2.56, "along a": 2.72, "along b": 2.72}, "birefringence_at_long_wavelengths": 0.114, "birefringence_at_589_nm": 0.154, "abbe_number": null, "onset_of_direct_absorption_at_1_per_μm_eV": 3.32, "onset_above_band_gap_eV": 1.06, "onset_of_direct_absorption_at_10_per_μm_eV": 3.39, "direct_absorption_at_589_nm_per_μm": 0, "efficiency_of_an_ideal_solar_cell_0.5_μm_thick_by_direct_absorption_percent": 1.8}, "structure": {"cell": {"a": 7.129, "b": 12.356, "c": 6.923, "beta": 109.97}, "sites": [["Li", "2a", 0, 0, 0], ["Li", "4g", 0, 0.3383, 0], ["Pm", "4h", 0, 0.1671, 0.5], ["Tm", "2d", 0, 0.5, 0.5], ["Se", "4i", 0.2604, 0, 0.7522], ["Se", "8j", 0.2459, 0.3386, 0.7543]], "relaxed_in": "r²SCAN", "starting_structure": "a calculated one from the Alexandria database"}, "ground_state": {"method": "r²SCAN", "program": "our DFT code", "energy_above_hull_meV_per_atom": 4, "magnetic_order_without_4f_moments": "none"}, "notes_on_the_results": {"notes": ["Every transition is moved up by 0.44 eV, which makes the least direct gap 2.80 eV, as in HSE06. The band gap in HSE06 is 2.25 eV, and without phonons nothing is absorbed between the two.", "The transition across r²SCAN's least direct gap, at the zone-boundary point k = (0.5, 0.5, −0.5), is forbidden or nearly so: its Kane energy 2|p|²/m is under 0.01 eV. The first transition at that point whose mean Kane energy is 1 eV or more lies 0.56 eV higher.", "Direct absorption that is under 1 per μm, but can still matter in a thick piece, begins at the least direct gap of 2.80 eV.", "The polarisations' onsets lie close together: their spread, from where one reaches 1 per μm to where all do, is 0.02 eV.", "Up to 10 eV, the mean ε₂, smoothed by 0.1 eV, has peaks of 11 at 3.9 eV and 11 at 6.3 eV.", "The mean index rises by 0.1709 from 656 to 486 nm, for an Abbe number of 9.8, which doesn't count, since with phonons the crystal would absorb some of that light across its indirect gap.", "Sunlight (AM1.5G) offers 9.7 mA/cm² above the band gap of 2.25 eV, of which a film 500 nm thick on a mirror, with no reflection at its front, absorbs 1.0 by direct transitions. With only the radiative loss of a perfect absorber with that gap, a film's efficiency would be 1.8%. With so indirect a gap a real film also absorbs with a phonon's help, as silicon does, and could be far more efficient."]}, "run_times": {"this_property": ["Our DFT code, HSE06 single point with band energies (12 atoms, 36 k-points, bands at 3 k-points): 1.9 min on 16 vCPUs (Intel Xeon).", "Our DFT code, r²SCAN single point with independent-particle optics (12 atoms, 4×4×4 k-mesh, 138 bands, k·p interpolation between the k-points): 2.2 min on 4 vCPUs (Intel Xeon).", "Our DFT code, r²SCAN single point with independent-particle optics (12 atoms, 4×4×4 k-mesh, 1 k-point for the optics, 36 empty bands): 34 s on 4 vCPUs (Intel Xeon).", "Together these used 42 vCPU-minutes."]}}